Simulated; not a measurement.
{"formula": "Sc3Mg2In", "space_group": "P-3m1", "property": "dilute substitutional solute", "of": {"solute": "Pd"}, "method": {"name": "r²SCAN supercell, relaxed in a fixed cell and corrected for its strain", "program": "dft", "known_error": "In pure non-magnetic metals, plain r²SCAN missed 22 measured heats of solution by 0.13 eV on average and up to 0.5, 32 changes of volume by 0.6 Å³ and up to 3.8, with transition metals' the worst, and 18 bindings with a vacancy by 0.07 eV and up to 0.2, and all three heats at saturation were 0.3 to 0.7 eV too high; no compound was checked; no magnet was checked in this functional."}, "notes": ["One atom of Pd took the place of one of In or Mg or Sc in an antiferromagnetic supercell of 48 atoms that repeats every 10.0 Å, and the atoms were relaxed in the fixed cell. Each of four unlike sites was calculated.", "An element's sites are numbered in the order in which the structure lists them."], "caution": "The crystal's structure or ground state is in some doubt; see the notes after the results.", "structure": {"cell": {"a": 5.041, "c": 6.185}, "sites": [["Sc", "1a", 0, 0, 0], ["Sc", "2d", "1/3", "2/3", 0.3343], ["Mg", "2d", "1/3", "2/3", 0.8443], ["In", "1b", 0, 0, 0.5]], "relaxed_in": "r²SCAN", "starting_structure": "a guess, made by putting other elements into another crystal's structure, and relaxing or resizing it with learned potentials"}, "values": {"replaces": "In", "heat_of_solution_from_its_element_eV": -1.52, "chemical_potential_of_the_replaced_atom_for_that_heat_from_its_element_eV": -1.24, "heat_of_solution_at_saturation_eV": 0.35, "change_of_volume_Å3_per_solute_atom": -10.7}, "ground_state": {"method": "r²SCAN", "program": "dft", "energy_above_hull_meV_per_atom": 6, "magnetic_order": "antiferromagnetic", "kind_of_order_is_decided_in_this_method": false}, "notes_on_the_results": {"notes": ["Its heat of solution on In is −1.52 eV, counted from fcc Pd (space group Fm-3m, ferromagnetic in r²SCAN, unlike the real metal; the moments lower that metal by about 10 meV per Pd atom), so dissolving it gives off heat. That is for the growth of the host that favours the solute most, with a chemical potential, counted from the element at 0 K, of −1.24 eV for In, in equilibrium with solid Sc₃In from the Materials Project and solid Sc₂In from the Materials Project. The heat would be −1.45 eV on Mg, −0.46 eV on Sc1 and −0.30 eV on Sc2, in the growth that favours each. At saturation the heat on In is 0.35 eV, with chemical potentials, counted from the elements at 0 K, of −1.87 eV for Pd and −1.24 eV for In, in equilibrium with solid Sc₃In from the Materials Project, solid Sc₂In from the Materials Project, solid ScMg₃ from the Materials Project and solid Sc₅Mg₄Pd₂ (structure by analogy). That heat depends on how stable solid Sc₅Mg₄Pd₂ really is, for which only a predicted structure was used. The higher the heat at saturation, the less dissolves.", "With the Pd on In, relaxing moves the nearest atoms: 8 Sc by 0.14 Å inwards on average; 6 Mg by 0.05 Å outwards. The Pd stays on the site, and as nearest neighbours has 8 Sc at 2.94 Å and 6 Mg at 3.63 to 3.69 Å. By the cell's stress and the host's bulk modulus, each atom of Pd would shrink the crystal by 10.7 Å³, or 47% of a mean atom's volume. For the fixed cell's strain, 0.01 eV has been taken off its energy there. The Pd has next to no moment.", "On Mg the Pd would change the volume by −10.3 Å³, and has 8 Sc at 2.68 to 3.34 Å, 3 Mg at 3.36 to 3.39 Å and 2 In at 3.90 Å. On Sc1 it would change the volume by −12.3 Å³, and has 6 Mg at 2.86 Å, 2 In at 2.97 Å and 6 Sc at 3.60 to 3.65 Å. On Sc2 it would change the volume by −13.0 Å³, and has 5 Mg at 2.89 to 2.92 Å, 3 In at 2.96 Å and 6 Sc at 3.49 to 3.71 Å.", "No site between the atoms was calculated. Each cell was relaxed again after the Pd had been pushed 0.3 Å off its place, so that no symmetry could hold it. That gained no more than 0.02 eV. A lower form may still have been missed. Zero-point motion and the entropy of vibrations are left out.", "The remaining notes are on the crystal's structure and ground state.", "Learned potentials relaxed some other structures of this formula and put them higher, and DFT didn't calculate them, so one may still be lower.", "The magnetic order is undecided, since the lowest states are too close to rank with confidence. DFT often gives a metal weak moments that the real one lacks, so this one's may not be real.", "In its magnetic order, a distortion strains the crystal by up to 1.1%, which is averaged out in the structure that is given."]}, "run_times": {"this_property": ["Choice of a supercell: 2 s on 16 vCPUs (AMD EPYC).", "r²SCAN single point, 15 runs (spin-polarised): from 29 s (12 atoms, 576 k-points) to 27 min (48 atoms, 144 k-points) on 16 vCPUs (Intel Xeon), summing to 78 min.", "r²SCAN relaxation in a fixed cell, 12 runs (48 atoms, 18 k-points, spin-polarised): from 2.6 min (5 steps) to 9.8 min (6 steps) on 16 vCPUs (Intel Xeon), summing to 59 min.", "Together these used 37 vCPU-hours.", "Its runs, timed or not, include those on the perfect crystal, but not any shared ones behind its elements' energies and its competing phases."]}}